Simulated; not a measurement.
{"formula": "SrAuScS3", "space_group": "P2_1/m", "property": "optical response and colour of a metal", "method": {"name": "r²SCAN", "program": "dft", "known_error": "In our tests on 21 metals, its reflectance near 633 nm missed the measured one by 4 percentage points in the median, but by 19 to 28 in copper, TiN and AuAl₂, and in an earlier test by 38 in VN."}, "notes": ["The spectrum is that of independent particles, without local fields or spin–orbit coupling. The free electrons' damping isn't calculated, but taken as 0.1 eV. The transitions between bands are smeared by 0.1 eV, and their lifetimes, which would smooth peaks and dips, are left out.", "A reflectance is a flat surface's at normal incidence, and the colour is that of its mirror reflection in daylight. They and ε are means over polarisations. The film is free-standing and has that mean ε, and the sunlight is AM1.5G. The sphere is far smaller than the wavelength, and a value for a range is a mean over photon energy.", "The remaining notes are on the crystal's structure and ground state.", "The ground state's two gaps alone don't show whether spin–orbit coupling has inverted the bands."], "caution": "Some of these results are doubtful; see the notes after them.", "values": {"unscreened_plasma_energy_of_free_electrons_eV": null, "polarisation_of_plasmon_and_onset": "none, as they are those of the mean ε", "lowest_plasmon_eV": null, "interband_onset_eV": null, "reflectance_percent": {"450 nm": 25, "550 nm": 23, "633 nm": 24, "650 nm": 24}, "permittivity_at_633_nm": {"ε1": 6.5, "ε2": 3.4}, "interband_ε2": {"0.5 eV": 9.9, "0.75 eV": 16, "1 eV": 4.0, "1.25 eV": 1.5, "1.5 eV": 1.4, "2 eV": 3.2, "3 eV": 3.5, "5 eV": 8.6}, "colour_CIELAB": {"L*": 56, "a*": 2, "b*": -3, "C*": 4}, "sunlight_absorbed_by_an_opaque_piece_percent": 72, "daylight_through_a_10_nm_film_percent": 69, "width_of_hyperbolic_range_eV": 0.1, "absorption_of_a_small_sphere_in_water_um2_per_um3": {"400 to 700 nm": 5.6, "700 to 1350 nm": 5.3}, "mean_interband_ε2_from_800_to_2500_nm": 6.7}, "structure": {"cell": {"a": 7.937, "b": 3.82, "c": 9.042, "beta": 106.28}, "sites": [["Sr", "2e", 0.2051, 0.25, 0.2212], ["Au", "2e", 0.1205, 0.25, 0.536], ["Sc", "2e", 0.6764, 0.25, 0.1602], ["S", "2e", 0.1056, 0.25, 0.8586], ["S", "2e", 0.5562, 0.25, 0.8631], ["S", "2e", 0.6839, 0.25, 0.4508]], "relaxed_in": "r²SCAN", "starting_structure": "a calculated one from the Open Quantum Materials Database"}, "ground_state": {"method": "r²SCAN", "program": "dft", "energy_above_hull_meV_per_atom": 95, "magnetic_order": "none"}, "notes_on_the_results": {"notes": ["In this method it is a semimetal, whose few free carriers depend on how the Fermi level is smeared. Their plasma energy comes out about 0.2 eV (0.3 along b, 0.2 at 4° from a and 0.0 nearly perpendicular to the ab plane), which is too rough to count as a value, and the plasmon gets none either.", "Up to 8 eV, the mean ε₂ of the transitions between bands has local peaks of 20 at 0.7 eV, 4.3 at 1.8 eV and 9.0 at 5.2 eV. It is already over 1 at 0.3 eV, the lowest energy that is looked at, so no onset is given.", "At 633 nm, by axis, ε is 5.3 + 2.4i along b, 6.1 + 6.8i at 28° from a and 8.2 + 1.0i at 12° from c. Depending on the polarisation, the reflectance runs from 18 to 30%, a contrast of 12 points.", "Between 0.5 and 5 eV, a small sphere of it in water absorbs with its most prominent peak at 1.19 eV, where its cross-section for each volume is 9.9 μm² per μm³ and ε is −2.3 + 4.1i for the polarisation that absorbs most. By 5 eV that cross-section has risen further, to 31. The sphere's plasmon needs ε₁ near −3.5 and a small ε₂.", "From 0.94 eV to 1.04 eV the crystal is hyperbolic: ε₁ is negative for one polarisation and positive for another, and in both larger in size than ε₂. The loss matters least at 1.00 eV, where ε is −8.7 + 8.3i along b and 6.9 + 1.6i at 7° from c. Its lower end is set by the negative ε₁, and just beyond it ε is −12 + 12i along b. Its upper end is set by the negative ε₁, and just beyond it ε is −6.6 + 6.7i along b.", "The remaining notes are on the crystal's structure and ground state.", "The crystal's relaxation moved far from the starting structure.", "The ground state's bands, in r²SCAN, touch or overlap only slightly, and that functional can close a real gap."]}, "run_times": {"this_property": ["r²SCAN single point with independent-particle optics (12 atoms, 240 k-points, 120-point k-mesh for the optics, 153 bands, k·p interpolation between the k-points): 36 s on 16 vCPUs (AMD EPYC)."]}}